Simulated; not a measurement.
{"formula": "Sc3Hf3FeTe2", "space_group": "Amm2", "property": "orbital make-up of the electronic states", "method": {"name": "r²SCAN, with Löwdin's projections of the states", "program": "our DFT code", "known_error": "In our tests on 61 crystals, our DFT code and VASP agreed within 0.05 eV on a centre and 1 point on a share nine times in ten, but another choice of orbitals often changes a share by 10 to 60% of itself, and typically moves a centre by 0.1 eV, or by 0.3 for an early metal's d and 0.7 for a metal's p."}, "notes": ["Our DFT code projects the states on free atoms' orbitals, made orthogonal by Löwdin's method, and our own script averages over energy, so counts and shares are approximate.", "A shell's centre is the mean energy of the middle 80% of its filled states, over all its element's atoms, and its marks are the means around their 10% and 90% points. Its count includes its share of the bonds, so a formally empty shell has one too.", "Energies are from the Fermi level, and states are counted down to −12 eV, or −17 for Sc 3d, Hf 5d, Te 5s and Te 5p. A shell may have gaps between its marks, so its centre is a mean and needn't be a level. Weight in a distant band can pull a mark far out, and the centre too.", "Densities of states are of both spins, and are converged to about 5%, except beside narrow peaks and in dips. Those at the Fermi level are averaged over about 0.1 eV, so beside a steep edge they take in its tail.", "The rest of the states lies in shells that aren't named, such as most elements' outer s, or in no orbital, as between the atoms. Most metals' empty p shells aren't projected on, so their neighbours' counts and shares take in part of that weight.", "The d shell of Sc is wide enough to take in part of the neighbours' states, so its weight in the filled states and at the Fermi level can be too high.", "These states are calculated without spin–orbit coupling, which would split Hf 5d and Te 5p.", "The remaining notes are on the crystal's structure and ground state.", "r²SCAN can give a metal moments that are too large, or that the real one lacks, and can choose the wrong order."], "caution": "The crystal's structure or ground state is in some doubt; see the notes after the results.", "values": {"filled_shells": {"Sc 3d": {"electrons_per_atom": 2.0, "centre_eV": -1.69, "lower_mark_eV": -5.6, "upper_mark_eV": -0.2}, "Hf 5d": {"electrons_per_atom": 3.2, "centre_eV": -1.8, "lower_mark_eV": -4.6, "upper_mark_eV": -0.3}, "Fe 3d": {"electrons_per_atom": 6.8, "centre_eV": -2.19, "lower_mark_eV": -3.0, "upper_mark_eV": -0.7}, "Te 5s": {"electrons_per_atom": 1.6, "centre_eV": -12.95, "lower_mark_eV": -13.4, "upper_mark_eV": -10.8}, "Te 5p": {"electrons_per_atom": 4.4, "centre_eV": -4.77, "lower_mark_eV": -6.1, "upper_mark_eV": -2.4}}, "states_at_the_fermi_level_per_eV_per_atom": 0.71, "mean_states_per_eV_per_atom_in_ranges_from_the_fermi_level": {"−1.5 to 0 eV": 0.83, "−0.3 to 0 eV": 0.92, "0 to 0.3 eV": 0.68, "0 to 1.5 eV": 0.8}, "shares_at_the_fermi_level_percent": {"Sc 3d": 40, "Hf 5d": 38, "Fe 3d": 11, "Te 5p": 2, "the rest": 9}, "states_at_the_fermi_level_per_eV_per_atom_of_its_element": {"Sc 3d": 0.86, "Hf 5d": 0.81, "Fe 3d": 0.71, "Te 5s": 0.004, "Te 5p": 0.054}}, "structure": {"cell": {"a": 3.684, "b": 13.522, "c": 7.676}, "sites": [["Sc", "2a", 0, 0, 0], ["Sc", "4d", 0, 0.1979, 0.4075], ["Hf", "2b", 0.5, 0, 0.3723], ["Hf", "4e", 0.5, 0.1183, 0.7189], ["Fe", "2a", 0, 0, 0.6197], ["Te", "4e", 0.5, 0.1663, 0.1046]], "relaxed_in": "r²SCAN", "starting_structure": "a calculated one from the Open Quantum Materials Database"}, "ground_state": {"method": "r²SCAN", "program": "our DFT code", "energy_above_hull_meV_per_atom": 69, "magnetic_order": "ferromagnetic", "kind_of_order_is_decided_in_this_method": false}, "notes_on_the_results": {"notes": ["Within 1.5 eV of the Fermi level the density of states, per eV and atom and averaged over about 0.1 eV, is highest (1.02) at −1.25 eV. Within 1.5 eV of the Fermi level it is lowest (0.52) at the lower end of that range.", "The remaining notes are on the crystal's structure and ground state.", "The crystal's relaxation began in space group P-62m with 9 atoms in the primitive cell, and didn't keep that symmetry.", "The magnetic order is undecided, since the lowest states are too close to rank with confidence."]}, "run_times": {"this_property": ["Our DFT code, r²SCAN single point with density of states (18 atoms, 150 k-points, 810-point k-mesh for the density of states, spin-polarised): 6.5 min on 16 vCPUs (AMD EPYC)."]}}